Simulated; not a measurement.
{"title": "On fluorinated monoclinic ZrO₂(-111), with 18.0 F per nm², one Zr atom takes 3 OCH₃ in exchange for the surface's halide", "sort": "ligand exchange", "process": "A model of a step in thermal atomic layer etching. Materials and reagents are varied systematically, so this pair needn't be a known or workable etch.", "surface": "fluorinated monoclinic ZrO₂(-111), with 18.0 F per nm². The reacting atom is one of the top Zr atoms, chosen for its bonds to F. As prepared it has 5 F and 3 O as neighbours, of which 1 F is terminal. But the starting surface here is a rebuilt form that a search found, 0.85 eV below the prepared one in r²SCAN+rVV10, in which the Zr atom has already come out onto the surface, 6.4 Å from its site, and has 6 F as neighbours. An O and an F have also traded sites 8 Å from that atom, which gives 0.2 eV of that gain.", "notation": "Each energy is that of its equation's right side less the left, so it's negative where energy is released. What isn't in square brackets is a gas.", "series": [{"series": "On fluorides and fluorinated surfaces, a metal atom takes 3 OCH₃ in exchange for the surface's halide", "what_changes": "the surface", "here": "fluorinated monoclinic ZrO₂(-111), with 18.0 F per nm²"}, {"series": "On fluorinated monoclinic ZrO₂(-111), with 18.0 F per nm², one Zr atom takes 3 of an anionic ligand in exchange for the surface's halide", "what_changes": "the ligand", "here": "OCH₃"}, {"series": "On fluorinated monoclinic ZrO₂(-111), with 18.0 F per nm², one Zr atom takes one OCH₃ after another", "what_changes": "their number", "here": 3}], "method": {"slab": "The slab was cut from the bulk crystal, with 3 trilayers, of which the lowest is held. Some of the top layer's O were each exchanged for two F, at places that were sought with the learned potential PET-MAD and ranked in r²SCAN+rVV10. That layer is an oxyfluoride, with about a quarter of the F below the surface. Its back has the same ending, which is held too. For this record DFT relaxed all but the 48 held atoms of the slab's 132 (Zr₃₆O₄₈F₄₈), in a periodic cell of 11.97 by 12.18 Å at 114° (1.33 nm²) that is 30 Å high.", "dft": "Plane-wave PAW DFT in our DFT code, with a cutoff of 570 eV (around which the plane waves fade out), the Γ point alone, Gaussian smearing of 0.02 eV and a dipole correction. Each gas is one molecule in a box, at the same cutoff. Structures were converged on r²SCAN+rVV10's own forces, to 0.03 eV/Å unless a doubt says otherwise, by our optimiser, in which a learned potential only chooses the next point. Each energy is then a single point with a search for lower electronic states, magnetic ones included. The values in HSE06-D3(BJ), rev-vdW-DF2, RPBE and ωB97M-V are such single points on r²SCAN+rVV10's structures, and not those methods' own minima or saddles. RPBE has no dispersion term, so can put a state that dispersion binds, as it does a large adsorbed molecule, far too high.", "search": "Each changed surface was searched with the potential PET-MAD-S 1.6, learned from r²SCAN without spin, with D3(BJ) added, in 432 to 768 relaxations from random starts, short hot dynamics, ligands placed anew and hops of anions. Only forms in which every ligand is whole and bonded to the reacting atom, and no other metal atom has moved by over 1.6 Å, were counted. Those counts include a deeper search, from new starts and with more moves of anions, for the starting surface, the surface with 2 OCH₃ on its Zr atom and 2 F fewer, the surface with 3 OCH₃ on its Zr atom and 3 F fewer and the surface without its Zr atom and 4 F. The prepared surface stays the start unless DFT puts another form over 0.1 eV lower. For the surface with 3 OCH₃ on its Zr atom and 3 F fewer, DFT also relaxed a form that was found from another start, or on the matching slab of Hf. A further search began from a form of the state before that DFT had relaxed. The vacancy was also searched without the limit on moves, which found nothing over 0.1 eV below the given form. More starts were then made from these states' forms and their relatives' (with other ligands, or more or fewer, on this slab or a like one), and most were first relaxed and ranked with a second learned potential. Such a start led DFT to the given form of [the starting surface], [the surface with 2 OCH₃ on its Zr atom and 2 F fewer], [the surface with 3 OCH₃ on its Zr atom and 3 F fewer] and [the surface without its Zr atom and 4 F]. This record's counts and times leave out that ranking, and the starts that weren't kept. Molecules' shapes and spins were searched with the learned potential OrbMol-v2. DFT relaxed the lowest one or few of each, and its own lowest is given. A lower form may exist."}, "known_errors": ["This sort missed our check against the temperatures at which chlorosilanes and TiCl₄ begin to etch fluoride powders, which tests only an order. Over 17 cases, the energy of an atom's whole removal from one flat face in r²SCAN+rVV10 put 28 of 38 like pairs (74%) in the measured order, where the mark was 75% and chance gives 50%. Those cases rest on seven slabs, and no other ligand or sort of surface was tested.", "A search with twice the effort and another seed led DFT to a form of one of the changed surfaces over 0.1 eV lower in 11 of 46 repeated cases (by up to 1.33 eV). Those repeats were made without any deeper search. On halides, slabs with 1.5 to 2.1 times the atoms changed 12 cases' energies by 0.076 eV on average (2.1% of their mean size), and by at most 0.22. VASP, on the same structures and where it found the same total moments, changed 26 cases' energies by 0.035 eV on average (1.3% of their mean size), and by at most 0.18. A finer k-mesh changed 24 cases' energies by 0.007 eV on average (0.2% of their mean size), and by at most 0.08.", "With two or more ligands on the atom, one search alone can miss a far lower form. ", "Molecules and crystals passed our check of the changes between like cases, against measured or tabulated enthalpies, which include the vibrations that these energies lack. r²SCAN+rVV10's mean errors, with their shares of the enthalpies' mean size, were 0.17 eV (5%) for 19 sublimations of halides, 0.10 eV (9%) for 13 gaseous dimers and adducts, 0.31 eV (33%) for 9 gas reactions that each exchange two to four F for Cl (half of it from InF₃ alone) and 0.33 eV (35%) for 4 reactions that form gaseous acetylacetonates. In the first two groups its values mostly lie above the enthalpies. On r²SCAN+rVV10's structures the four shares were 4, 8, 50 and 52% in HSE06-D3(BJ); 11, 10, 39 and 46% in rev-vdW-DF2; 43, 42, 41 and 53% in RPBE; 4, 5, 35 and 24% in ωB97M-V.", "Energies are electronic ones, extrapolated to no smearing, with no zero-point, thermal or entropy terms and no spin–orbit coupling. They hold for this slab and coverage, and the slab's size wasn't varied for this case.", "These are differences between minima. No barrier was calculated, nor any decomposition of the ligands, and each gas is the one written molecule, though some would condense or form larger ones."], "doubts": ["Some of these results are doubtful; see the notes after them."], "values": [{"quantity": "energy to take up the last ligand from its acid", "definition": "[the surface with 2 OCH₃ on its Zr atom and 2 F fewer] + CH₃OH → [the surface with 3 OCH₃ on its Zr atom and 3 F fewer] + HF", "eV": {"r²SCAN+rVV10": 0.26, "ωB97M-V": 0.18}}, {"quantity": "energy for the atom to leave with its ligands", "definition": "[the surface with 3 OCH₃ on its Zr atom and 3 F fewer] → [the surface without its Zr atom and 4 F] + ZrF(OCH₃)₃", "eV": {"r²SCAN+rVV10": 3.9, "HSE06-D3(BJ)": 3.45, "rev-vdW-DF2": 2.76, "ωB97M-V": 4.02}}, {"quantity": "energy for the atom to leave as its plain halide", "definition": "[the starting surface] → [the surface without its Zr atom and 4 F] + ZrF₄", "eV": {"r²SCAN+rVV10": 2.66, "HSE06-D3(BJ)": 2.46, "rev-vdW-DF2": 2.09, "RPBE": 0.89, "ωB97M-V": 2.71}, "agreement": "The 4 methods with dispersion agree on the sign, and span 0.62 eV, or 23% of r²SCAN+rVV10's value. RPBE, without dispersion, has the same sign as r²SCAN+rVV10."}, {"quantity": "energy of the whole removal from this site", "definition": "[the starting surface] + 3 CH₃OH → [the surface without its Zr atom and 4 F] + ZrF(OCH₃)₃ + 3 HF", "eV": {"r²SCAN+rVV10": 4.01, "HSE06-D3(BJ)": 3.67, "rev-vdW-DF2": 3.36, "RPBE": 2.38, "ωB97M-V": 3.99}, "agreement": "The 4 methods with dispersion agree on the sign, and span 0.65 eV, or 16% of r²SCAN+rVV10's value. RPBE, without dispersion, has the same sign as r²SCAN+rVV10."}, {"quantity": "energy to take up the last ligand from another reagent", "definition": "[the surface with 2 OCH₃ on its Zr atom and 2 F fewer] + Si(CH₃)₃(OCH₃) → [the surface with 3 OCH₃ on its Zr atom and 3 F fewer] + SiF(CH₃)₃", "eV": {"r²SCAN+rVV10": -0.29, "HSE06-D3(BJ)": -0.3, "ωB97M-V": -0.34}}, {"quantity": "energy of the whole removal from this site by that reagent", "definition": "[the starting surface] + 3 Si(CH₃)₃(OCH₃) → [the surface without its Zr atom and 4 F] + ZrF(OCH₃)₃ + 3 SiF(CH₃)₃", "eV": {"r²SCAN+rVV10": 2.38, "HSE06-D3(BJ)": 2.14, "rev-vdW-DF2": 1.85, "RPBE": 0.54, "ωB97M-V": 2.44}, "agreement": "The 4 methods with dispersion agree on the sign, and span 0.59 eV, or 25% of r²SCAN+rVV10's value. RPBE, without dispersion, has the same sign as r²SCAN+rVV10."}], "notes": ["With 2 OCH₃, 1 of the surface's own O has changed site. That state's energy includes this, on which the methods can differ much.", "With 2 OCH₃, the Zr atom has sunk back towards the slab, which undoes part of the rebuilding.", "With 3 OCH₃, 1 of the surface's own O has changed site. That state's energy includes this, on which the methods can differ much.", "With 3 OCH₃, the Zr atom has sunk back towards the slab, which undoes part of the rebuilding."], "states": {"about": "All of these are r²SCAN+rVV10's, unless a key names another method. An atom's number is its place in the cell, and a bonded neighbour is any atom within about 1.3 times the sum of the covalent radii. A slab's gap and edges are those of the whole thin slab at its k-points, surface states and underside included, so they aren't the material's own. Where a molecule has no bound empty level, its LUMO is a state of its box. The dipole is the whole cell's, and is positive where its positive end is on top. Numbers differ from state to state. Positions are those of the reacting atom, its ligands and their bonded neighbours, or of the atoms around a vacancy, with the vacuum along +z.", "each": [{"state": "the starting surface", "formula": "Zr₃₆O₄₈F₄₈", "other_starts_relaxed_by_dft_lie_higher_by_eV": [0.19, 0.33, 0.33, 0.37, 0.37, 0.43, 0.43], "bonded_neighbours_Å": {"Zr112": "F128 1.89, F131 1.89, F95 1.90, F124 2.22, F130 2.22, F127 2.24"}, "bonds_that_tie_it_to_the_surface_Å": {"Zr112": [2.22, 2.22, 2.24]}, "bader_charges_e": {"Zr112": 2.82}, "gap_eV": {"r²SCAN+rVV10": 4.6, "HSE06-D3(BJ)": 5.74}, "band_edges_from_the_vacuum_eV": {"r²SCAN+rVV10": {"highest_filled": -9.79, "lowest_empty": -5.18}, "HSE06-D3(BJ)": {"highest_filled": -10.65, "lowest_empty": -4.91}}, "dipole_e_Å": -0.2, "positions_Å": "F95 0.27 -3.77 18.82; Zr112 -0.48 -2.16 18.16; F124 -1.20 -0.70 16.65; F127 0.88 -2.41 16.40; F128 -1.99 -1.82 19.26; F130 -1.85 -3.40 16.92; F131 0.73 -0.84 18.77"}, {"state": "the surface with 2 OCH₃ on its Zr atom and 2 F fewer", "formula": "Zr₃₆C₂H₆O₅₀F₄₆", "other_starts_relaxed_by_dft_lie_higher_by_eV": [0.32, 0.32, 0.32, 0.32, 0.39, 0.79, 0.79, 1.09], "bonded_neighbours_Å": {"Zr111": "F129 1.90, F101 2.19, F116 2.33, F117 2.37, O108 2.03, O131 2.19, O88 2.24, O136 2.24"}, "bonds_that_tie_it_to_the_surface_Å": {"Zr111": [2.03, 2.19, 2.24, 2.33, 2.37]}, "ligands'_bonds_to_metal_atoms_Å": ["OCH₃: O131–Zr98 2.08, O131–Zr111 2.19", "OCH₃: O136–Zr97 2.49, O136–Zr106 2.19, O136–Zr111 2.24"], "rise_from_its_starting_place_Å": -2.83, "bader_charges_e": {"Zr111": 2.75, "O131": -1.22, "O136": -1.22, "sum over the ligands": -1.17}, "gap_eV": {"r²SCAN+rVV10": 4.27, "HSE06-D3(BJ)": 5.37}, "dipole_e_Å": 0.29}, {"state": "the surface with 3 OCH₃ on its Zr atom and 3 F fewer", "formula": "Zr₃₆C₃H₉O₅₁F₄₅", "other_starts_relaxed_by_dft_lie_higher_by_eV": [0.22, 0.32, 0.4, 0.4, 0.41, 0.5, 0.77, 0.82, 0.95, 0.96], "bonded_neighbours_Å": {"Zr111": "F128 1.91, F101 2.21, F116 2.42, O108 2.03, O130 2.21, O88 2.22, O140 2.27, O135 2.34"}, "bonds_that_tie_it_to_the_surface_Å": {"Zr111": [2.03, 2.21, 2.22, 2.42]}, "ligands'_bonds_to_metal_atoms_Å": ["OCH₃: O130–Zr98 2.07, O130–Zr111 2.21", "OCH₃: O135–Zr97 2.33, O135–Zr104 2.10, O135–Zr111 2.34", "OCH₃: O140–Zr97 2.62, O140–Zr106 2.16, O140–Zr111 2.27"], "rise_from_its_starting_place_Å": -2.79, "bader_charges_e": {"Zr111": 2.75, "O130": -1.21, "O135": -1.24, "O140": -1.22, "sum over the ligands": -1.8}, "gap_eV": {"r²SCAN+rVV10": 4.11, "HSE06-D3(BJ)": 5.21}, "band_edges_from_the_vacuum_eV": {"r²SCAN+rVV10": {"highest_filled": -8.29, "lowest_empty": -4.18}, "HSE06-D3(BJ)": {"highest_filled": -9.12, "lowest_empty": -3.91}}, "dipole_e_Å": 0.53, "positions_Å": "O88 -2.94 3.82 13.71; Zr97 -4.19 5.44 14.25; Zr98 1.50 1.73 14.27; F101 -0.14 4.99 14.39; Zr104 -1.19 7.14 14.57; Zr106 -4.32 2.11 14.65; O108 -2.25 1.71 14.97; Zr111 -1.49 3.55 15.37; F116 -0.29 2.71 13.44; F128 -1.30 3.83 17.25; O130 0.37 2.47 15.84; C131 0.77 2.18 17.22; H132 0.11 1.41 17.61; H133 0.70 3.09 17.79; H134 1.79 1.82 17.23; O135 -2.32 5.72 15.61; C136 -2.46 6.34 16.94; H137 -2.26 7.42 16.86; H138 -1.74 5.88 17.61; H139 -3.48 6.23 17.28; O140 -3.66 3.61 16.05; C141 -4.10 3.64 17.43; H142 -4.37 2.64 17.75; H143 -4.98 4.29 17.50; H144 -3.30 4.02 18.05"}, {"state": "CH₃OH", "formula": "CH₄O", "bonded_neighbours_Å": {"H1": "O2 0.96"}, "bader_charges_e": {"H1": 0.56, "O2": -1.11}}, {"state": "HF", "formula": "HF", "bonded_neighbours_Å": {"H1": "F2 0.92"}, "bader_charges_e": {"H1": 0.72, "F2": -0.72}}, {"state": "the surface without its Zr atom and 4 F", "formula": "Zr₃₅O₄₈F₄₄", "other_starts_relaxed_by_dft_lie_higher_by_eV": [0.06, 0.09, 0.1, 0.12, 0.15, 1.17, 1.21, 1.3, 1.33, 1.37], "bonded_neighbours_Å": {"F123": "Zr105 1.89", "F126": "Zr111 1.89", "F121": "Zr102 1.89", "Zr105": "F123 1.89, F99 2.23, O92 2.12, O109 2.15, O89 2.19, O86 2.23, O79 2.25", "F124": "Zr106 1.90", "Zr112": "F127 1.88, F117 2.12, F100 2.24, F114 2.41, O85 2.06, O109 2.15, O89 2.16", "Zr106": "F124 1.90, F119 2.19, O88 2.11, O108 2.13, O85 2.16, O91 2.25, O80 2.30"}, "gap_eV": {"r²SCAN+rVV10": 4.55, "HSE06-D3(BJ)": 5.69}, "dipole_e_Å": 0.01, "positions_Å": "Zr105 8.45 9.46 14.56; Zr106 14.61 13.20 14.60; Zr112 11.37 10.92 15.24; F121 5.50 10.90 16.69; F123 8.24 9.57 16.44; F124 14.81 12.93 16.47; F126 4.81 7.33 17.01"}, {"state": "ZrF(OCH₃)₃", "formula": "ZrC₃H₉O₃F", "bonded_neighbours_Å": {"Zr1": "O13 1.92, O3 1.92, O8 1.92, F2 1.93"}, "bader_charges_e": {"Zr1": 2.65, "F2": -0.73, "O3": -1.25, "O8": -1.25, "O13": -1.25}, "homo_lumo_gap_eV": {"r²SCAN+rVV10": 6.31, "HSE06-D3(BJ)": 6.84}, "positions_Å": "Zr1 9.17 9.49 8.96; F2 10.93 8.96 8.37; O3 7.98 7.99 8.81; C4 7.02 6.97 8.75; H5 7.42 6.11 8.21; H6 6.74 6.65 9.75; H7 6.13 7.33 8.23; O8 9.28 10.07 10.79; C9 9.21 10.52 12.11; H10 10.21 10.54 12.55; H11 8.59 9.85 12.71; H12 8.79 11.52 12.16; O13 8.55 10.93 7.84; C14 8.00 11.98 7.10; H15 8.65 12.22 6.25; H16 7.02 11.69 6.71; H17 7.89 12.87 7.72"}, {"state": "ZrF₄", "formula": "ZrF₄", "bonded_neighbours_Å": {"Zr1": "F5 1.90, F3 1.90, F2 1.90, F4 1.90"}, "bader_charges_e": {"Zr1": 2.75, "F5": -0.69}}, {"state": "Si(CH₃)₃(OCH₃)", "formula": "SiC₄H₁₂O", "bonded_neighbours_Å": {"Si1": "O14 1.65, C6 1.86, C10 1.87, C2 1.87"}, "bader_charges_e": {"Si1": 3.05, "C10": -0.73, "O14": -1.42}}, {"state": "SiF(CH₃)₃", "formula": "SiC₃H₉F", "bonded_neighbours_Å": {"Si1": "F2 1.61, C11 1.86, C3 1.86, C7 1.86"}, "bader_charges_e": {"Si1": 3.06, "F2": -0.88, "C11": -0.75}}]}, "notes_on_the_results": {"doubts": ["In the surface with 2 OCH₃ on its Zr atom and 2 F fewer, 3 atoms that lay over 6 Å from the site have moved by over 0.9 Å, so its energy includes a wider rearrangement, and may depend on the cell.", "In the surface with 3 OCH₃ on its Zr atom and 3 F fewer, 3 atoms that lay over 6 Å from the site have moved by over 0.9 Å, so its energy includes a wider rearrangement, and may depend on the cell."]}, "run_times": ["r²SCAN+rVV10 relaxation in our DFT code, with the learned potential PET-MAD choosing the steps, 60 runs (127 to 144 atoms): 41 to 784 s each on 16 vCPUs (AMD EPYC, AMD EPYC 9755, Intel Xeon).", "r²SCAN+rVV10 single point in our DFT code, with a search for lower electronic states, 60 runs (127 to 144 atoms): 79 to 1,213 s each on 16 vCPUs (AMD EPYC, AMD EPYC 9755, Intel Xeon).", "search for low forms with the learned potential PET-MAD and D3(BJ), 15 runs (127 to 144 atoms): 774 to 5,971 s each on 16 vCPUs (AMD EPYC, Intel Xeon).", "search for low forms with the learned potential PET-MAD and D3(BJ), 2 runs (132 atoms): 2,909 to 4,368 s each on 32 vCPUs (AMD EPYC, Intel Xeon).", "rev-vdW-DF2 single point in our DFT code, with a search for lower electronic states, 5 runs (127 to 144 atoms): 92 to 201 s each on 16 vCPUs (AMD EPYC 9755).", "RPBE single point in our DFT code, with a search for lower electronic states, 5 runs (127 to 144 atoms): 79 to 151 s each on 16 vCPUs (AMD EPYC 9755).", "HSE06-D3(BJ) single point in our DFT code, with a search for lower electronic states, 5 runs (127 to 144 atoms): 18 to 21 s each on one H100.", "ωB97M-V single point in our DFT code, with a search for lower electronic states, 5 runs (127 to 144 atoms): 46 to 55 s each on one H100.", "search for a molecule's low forms with the learned potential OrbMol-v2, 6 runs (2 to 18 atoms): 9 to 38 s each on 8 vCPUs (AMD EPYC, Intel Xeon).", "r²SCAN+rVV10 relaxation of a molecule in our DFT code, with the learned potential OrbMol-v2 choosing the steps, 6 runs (2 to 18 atoms): 12 to 59 s each on 16 vCPUs (AMD EPYC, Intel Xeon).", "r²SCAN+rVV10 single point of a molecule in our DFT code, with a search for lower electronic states, 5 runs (2 to 18 atoms): 32 to 57 s each on 8 vCPUs (AMD EPYC).", "rev-vdW-DF2 single point of a molecule in our DFT code, with a search for lower electronic states, 5 runs (2 to 18 atoms): 18 to 36 s each on 8 vCPUs (AMD EPYC).", "RPBE single point of a molecule in our DFT code, with a search for lower electronic states, 5 runs (2 to 18 atoms): 9 to 18 s each on 8 vCPUs (AMD EPYC).", "HSE06-D3(BJ) single point of a molecule in our DFT code, with a search for lower electronic states, 3 runs (2 to 14 atoms): 19 to 38 s each on 8 vCPUs (AMD EPYC).", "ωB97M-V single point of a molecule in our DFT code, with a search for lower electronic states, 2 runs (2 to 6 atoms): 66 to 80 s each on 8 vCPUs (AMD EPYC).", "r²SCAN+rVV10 single point of a molecule in our DFT code, with a search for lower electronic states (17 atoms): 58 s on 16 vCPUs (AMD EPYC).", "rev-vdW-DF2 single point of a molecule in our DFT code, with a search for lower electronic states (17 atoms): 28 s on 16 vCPUs (AMD EPYC).", "RPBE single point of a molecule in our DFT code, with a search for lower electronic states (17 atoms): 19 s on 16 vCPUs (Intel Xeon).", "HSE06-D3(BJ) single point of a molecule in our DFT code, with a search for lower electronic states (17 atoms): 60 s on 16 vCPUs (Intel Xeon).", "ωB97M-V single point of a molecule in our DFT code, with a search for lower electronic states (17 atoms): 386 s on 16 vCPUs (Intel Xeon).", "HSE06-D3(BJ) single point of a molecule in our DFT code, with a search for lower electronic states, 2 runs (5 to 18 atoms): 10 to 12 s each on one H200.", "ωB97M-V single point of a molecule in our DFT code, with a search for lower electronic states, 3 runs (5 to 18 atoms): 14 to 20 s each on one H200.", "a run of our DFT code that needed more memory (14 atoms): 55 s on 8 vCPUs (AMD EPYC)."]}